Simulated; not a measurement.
{"formula": "CaCrOTe2", "space_group": "C2/m", "property": "relaxed structure and formation energy", "method": {"name": "r²SCAN", "program": "dft", "known_error": "On magnetic metals in our tests, it missed measured formation enthalpies by 0.08 eV per atom and volumes by 2% on average. Its competing phases and elements may have used one too. Put on one zero, their energies agreed within 0.13 meV per atom in nine of ten, but about one magnetic run in fifty ended in another state."}, "notes": ["A learned potential took the relaxation's first steps, and DFT finished it. No distortion of lower symmetry was looked for, except any that an order of spins or orbitals brings, so the crystal may be unstable against one.", "The values with spin–orbit coupling rest on a further run, with no atom moved and the spins started along c. All the others leave it out.", "The hull is built from a list of measured and predicted phases of these elements, in the same method. Most of those were relaxed by a learned potential and then loosely by DFT, which in a few left the potential's cell as it was.", "In our tests the cohesive energies of 22 transition metals missed by 0.4 eV per atom on average, and a compound carries its elements' errors in proportion.", "The states at the Fermi level are averaged over about 0.1 eV.", "A label such as Cr1 counts that element's sites, in the structure's order.", "Our list of phases has no other structure of this formula, so none was compared.", "r²SCAN can give a metal moments that are too large, or that the real one lacks, and can choose the wrong order."], "caution": "Some of these results are doubtful; see the notes after them.", "values": {"formation_energy_eV_per_atom": -1.456, "energy_above_hull_meV_per_atom": 204, "cohesive_energy_eV_per_atom": 4.05, "band_gap_eV": 0.0, "states_at_fermi_level_per_eV_per_atom": 0.34, "unenhanced_sommerfeld_coefficient_mJ_per_K2_per_mol_of_atoms": 0.79, "density_g_per_cm3": 5.56, "volume_Å3_per_atom": 21.7, "magnetic_order": "antiferromagnetic", "kind_of_order_is_decided_in_this_method": true, "net_moment_μB_per_formula_unit": 0.0, "formation_energy_with_spin_orbit_eV_per_atom": -1.457, "band_gap_with_spin_orbit_eV": 0.0, "states_at_fermi_level_with_spin_orbit_per_eV_per_atom": 0.32, "dimensions_of_bonding": 3, "is_polar": false, "nearest_neighbours_Å": {"Cr–O": 1.94, "Ca–O": 2.27, "Cr–Te": 2.7}, "neighbours": {"Ca": "3 O (2 at 2.27 and 1 at 2.29 Å), 2 Ca at 3.35 Å and 5 Te (1 at 3.35, 2 at 3.40 and 2 at 3.47 Å) [1 more Te at 3.92 Å]", "Cr1": "6 Te (4 at 2.70 and 2 at 2.78 Å) [CrTe₆ octahedron]", "Cr2": "2 O at 1.94 Å (180° apart) and 4 Te at 2.83 Å [CrO₂Te₄ octahedron, angles 85 to 95°]", "O": "1 Cr at 1.94 Å and 3 Ca (2 at 2.27 and 1 at 2.29 Å)", "Te1": "3 Cr (1 at 2.78 and 2 at 2.83 Å) and 3 Ca (1 at 3.35 and 2 at 3.47 Å)", "Te2": "2 Cr at 2.70 Å (90° apart) and 2 Ca at 3.40 Å"}, "shortest_distances_of_other_pairs_Å": {"Ca–Cr": 3.55, "Cr–Cr": 3.82}, "lowest_mixture_of_other_formulas": [{"formula": "CaTe", "space_group": "Fm-3m", "share_of_atoms": 0.4, "formation_energy_eV_per_atom": -1.925, "structure_is_from": "the Materials Project"}, {"formula": "Cr2O3", "space_group": "R-3c", "share_of_atoms": 0.333, "formation_energy_eV_per_atom": -2.435, "structure_is_from": "the Materials Project"}, {"formula": "CrTe3", "space_group": "P2_1/c", "share_of_atoms": 0.267, "formation_energy_eV_per_atom": -0.293, "structure_is_from": "the Materials Project"}], "energy_above_that_mixture_meV_per_atom": 204}, "structure": {"cell": {"a": 12.191, "b": 3.821, "c": 9.328, "beta": 92.49}, "sites": [["Ca", "4i", 0.2154, 0, 0.3578], ["Cr", "2a", 0, 0, 0], ["Cr", "2d", 0, 0.5, 0.5], ["O", "4i", 0.3457, 0, 0.5421], ["Te", "4i", 0.0564, 0, 0.7147], ["Te", "4i", 0.3499, 0, 0.9348]], "relaxed_in": "r²SCAN", "before_relaxation": {"source": "a calculated one, made by putting other elements into a structure from the Materials Project or the Crystallography Open Database and relaxing it with the learned potential PET-OMat", "space_group": "C2/m", "cell": {"a": 12.328, "b": 3.813, "c": 9.353, "beta": 91.93}, "sites": [["Ca", "4i", 0.2169, 0, 0.3574], ["Cr", "2a", 0, 0, 0], ["Cr", "2d", 0, 0.5, 0.5], ["O", "4i", 0.3437, 0, 0.5425], ["Te", "4i", 0.0554, 0, 0.7213], ["Te", "4i", 0.3522, 0, 0.9377]]}}, "notes_on_the_results": {"notes": ["In a separate calculation of its elastic constants at 0 K, a strain lowered the structure's energy, so it came out mechanically unstable. These values are for it undistorted.", "The formation energy is relative to fcc Ca, antiferromagnetic bcc Cr, O₂ molecules and trigonal Te."]}, "run_times": {"relaxation_and_ground_state": ["r²SCAN single point (10 atoms, 48 k-points, spin-polarised): 15 s on 4 vCPUs (AMD EPYC).", "r²SCAN single point, 12 runs (spin-polarised): from 9 s (10 atoms, 240 k-points, light settings) to 46 s (40 atoms, 60 k-points, light settings) on 16 vCPUs (AMD EPYC), summing to 4.7 min.", "r²SCAN relaxation, 2 runs (spin-polarised): 24 s (20 atoms, 84 k-points, 5 steps) and 26 s (10 atoms, 180 k-points, 7 steps) on 16 vCPUs (AMD EPYC).", "r²SCAN single point with band energies (20 atoms, 216 k-points, bands at 159 k-points, spin-polarised): 96 s on 16 vCPUs (AMD EPYC).", "r²SCAN single point with density of states (20 atoms, 48 k-points, 384-point k-mesh for the density of states, spin-polarised): 31 s on 16 vCPUs (AMD EPYC).", "r²SCAN+SOC single point with density of states (20 atoms, 48 k-points, 384-point k-mesh for the density of states): 14 min on 16 vCPUs (AMD EPYC).", "Together these used 5.9 vCPU-hours."]}}